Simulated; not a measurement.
{"material": "amorphous Zn₄₀Ta₃₁Ti₂₉ oxide", "family": "optical oxide films and glasses", "design": {"base": "Ta", "second": "Zn", "second_percent": 40, "third": "Ti", "third_percent": 29, "fourth": null, "fourth_percent": 0}, "nominal_atomic_percent": {"O": 63.7, "Ta": 11.25, "Ti": 10.53, "Zn": 14.52}, "method": "One cell of this glass, which learned potentials quenched from the melt and DFT then relaxed. One cell's values scatter about the glass's. Springs kept the hot anions from pairing. So fast a quench leaves more disorder than a real glass has, and the composition may really crystallise or unmix. VASP then calculated the cells in r²SCAN+rVV10 at one k-point, without spin. A cell counts as relaxed if no force is over 0.15 eV/Å. A learned potential proposes how the ions follow a strain or a field, and directions in which it slides are pinned. That can leave one cell's modulus a fifth too high. The moduli are Voigt's averages, an upper bound. Neighbours are counted within 1.32 times the cation's usual distance to its three nearest anions, and their means are over the cations. The mean bond length averages each kind of bond's median. The formation energy is from the elements' crystals and molecules, whose runs had their own cutoff and k-meshes, with no correction. The electrons' responses are plain r²SCAN's. The spectrum is of independent electrons on a finer mesh, with the empty bands raised by HSE06's shift. Tauc's line is fitted where α is 30,000 to 200,000 per cm, and no gap is given where it ends well below the cells' lowest transitions. The index is at 633 nm, from ε∞ in a finite field, with that spectrum's dispersion.", "check_against_measurements": {"summary": "Against measurements on dense films and bulk glasses of oxides and oxynitrides, this method's mean error, and its root-mean-square error in a change, were: density 1% low and 5% (45 cases); Young's modulus 18% low and 21% (29 cases); index 1% high and 3% (34 cases); dielectric constant κ 3% low and 37% (76 cases); Tauc gap 13% low and 23% (31 cases, and 1 with no value). Over amorphous materials of all sorts, they were 1% high and 2% for 50 bond lengths, and 1% high and 13% for 53 coordination numbers. No formation energy or thermal conductivity was compared.", "properties": {"density": {"bar": "met", "least_change_taken_as_resolved": "12%"}, "Young's modulus": {"bar": "missed, with an error in a change of 21% (23% among films), against a bar of 11% and 64% for predicting no change", "least_change_taken_as_resolved": "26%"}, "refractive index": {"bar": "missed, with an error in a change of 4.1% among films, against a bar of 3.5% and 19% for predicting no change", "least_change_taken_as_resolved": "7%"}, "dielectric constant κ": {"bar": "missed, with an error in a change of 37% (45% among films), against a bar of 15% and 90% for predicting no change", "least_change_taken_as_resolved": "57%"}, "Tauc gap": {"bar": "missed, with an error in a change of 23%, against a bar of 9% and 39% for predicting no change", "least_change_taken_as_resolved": "26%"}, "mean bond length": {"bar": "missed, with an error in a change of 2.7% among films, against a bar of 2% and 22% for predicting no change", "least_change_taken_as_resolved": "4%"}, "mean coordination number": {"bar": "missed, with an error in a change of 13% (15% among films), against a bar of 10% and 69% for predicting no change", "least_change_taken_as_resolved": "17%"}}}, "atoms_in_the_cell": {"O": 65, "Ta": 12, "Ti": 10, "Zn": 15}, "density_g_per_cm3": 6.303, "youngs_modulus_gpa": 95.824, "mean_coordination": 5.081, "mean_bond_length_angstrom": 1.967, "formation_energy_ev_per_atom": -2.668, "static_dielectric_constant": 20.469, "refractive_index": 2.166, "tauc_gap_ev": 4.201, "bulk_modulus_gpa": 78.327, "shear_modulus_gpa": 36.966, "electronic_dielectric_constant": 4.489, "hse06_gap_between_levels_at_gamma_ev": 4.225, "failures": [], "structure_from_the_learned_potential": {"cubic_cell_side_angstrom": 10.749, "positions_angstrom": {"O": [[0.929, 9.588, 6.09], [4.507, 10.521, 2.971], [7.404, 0.964, 9.637], [5.482, 5.827, 4.438], [6.72, 8.348, 3.68], [2.841, 4.797, 10.606], [3.55, 4.782, 6.738], [9.71, 2.849, 7.023], [10.372, 8.301, 0.636], [2.866, 10.119, 1.21], [9.463, 10.13, 4.432], [6.351, 10.448, 5.975], [4.595, 5.071, 1.862], [4.665, 2.421, 2.783], [9.74, 7.456, 3.338], [4.906, 7.881, 8.119], [10.596, 1.837, 3.444], [2.911, 1.428, 10.44], [3.729, 10.15, 7.127], [1.423, 3.45, 9.097], [4.642, 10.07, 9.631], [10.597, 5.82, 10.112], [6.823, 3.951, 0.668], [1.319, 7.066, 8.108], [6.502, 4.809, 6.932], [8.943, 10.465, 7.568], [8.367, 9.795, 2.014], [7.2, 8.853, 9.159], [7.634, 6.928, 1.315], [8.352, 2.743, 4.91], [2.882, 4.243, 4.017], [6.965, 7.904, 6.589], [9.089, 5.506, 7.44], [6.707, 3.792, 3.176], [5.409, 1.334, 0.745], [0.283, 4.186, 4.133], [2.377, 0.949, 4.283], [7.19, 2.44, 7.179], [1.66, 1.065, 7.549], [8.483, 2.141, 2.023], [3.59, 7.515, 2.537], [5.026, 4.264, 9.143], [0.086, 3.131, 0.612], [2.081, 7.683, 0.233], [4.504, 2.071, 8.118], [1.112, 9.016, 3.21], [1.688, 2.941, 5.846], [8.362, 5.287, 4.889], [1.039, 6.616, 5.384], [6.985, 6.101, 9.546], [0.68, 4.778, 7.068], [1.171, 9.613, 9.298], [9.675, 7.812, 8.615], [10.401, 1.409, 9.022], [4.418, 8.503, 4.945], [5.143, 3.056, 5.384], [2.282, 2.33, 2.022], [0.345, 0.121, 1.159], [9.564, 7.891, 6.126], [8.619, 3.471, 9.406], [5.632, 8.839, 1.134], [9.265, 4.652, 2.207], [1.429, 5.56, 1.739], [6.773, 0.995, 3.537], [4.643, 6.799, 10.621]], "Ta": [[1.98, 4.9, 5.703], [10.658, 8.79, 4.723], [1.597, 2.518, 3.787], [4.978, 8.747, 2.943], [5.535, 8.504, 9.98], [0.645, 7.841, 9.696], [3.174, 6.214, 1.179], [3.711, 1.065, 1.617], [8.238, 4.122, 6.358], [8.558, 1.793, 8.512], [4.903, 4.248, 3.744], [5.145, 9.113, 6.5]], "Ti": [[0.968, 4.538, 0.014], [1.264, 9.352, 1.446], [6.524, 2.122, 2.183], [0.737, 2.698, 7.602], [8.873, 8.104, 1.792], [8.381, 8.761, 7.674], [10.655, 6.567, 7.033], [9.357, 3.288, 3.514], [5.768, 5.129, 10.512], [5.008, 3.576, 7.198]], "Zn": [[6.183, 6.459, 7.778], [9.589, 0.504, 2.284], [2.892, 0.027, 8.887], [0.182, 10.456, 7.771], [8.807, 5.496, 9.389], [0.869, 1.479, 10.624], [7.588, 10.059, 3.969], [6.53, 1.574, 5.422], [7.165, 6.831, 4.868], [7.437, 5.29, 2.16], [8.854, 3.365, 0.565], [2.419, 0.132, 5.942], [10.711, 5.816, 3.012], [5.536, 1.112, 9.501], [3.355, 3.143, 9.533]]}}, "structure_relaxed_by_dft": {"cubic_cell_side_angstrom": 10.716, "positions_angstrom": {"O": [[0.928, 9.569, 6.08], [4.5, 10.499, 2.989], [7.406, 0.932, 9.671], [5.534, 5.81, 4.455], [6.73, 8.296, 3.646], [2.864, 4.735, 10.623], [3.505, 4.774, 6.673], [9.688, 2.833, 7.023], [10.348, 8.277, 0.641], [2.864, 10.067, 1.215], [9.491, 10.108, 4.347], [6.385, 10.364, 5.999], [4.602, 5.074, 1.895], [4.666, 2.428, 2.777], [9.645, 7.462, 3.321], [4.873, 7.835, 8.103], [10.535, 1.93, 3.456], [2.897, 1.407, 10.423], [3.721, 10.124, 7.104], [1.443, 3.481, 9.05], [4.654, 10.02, 9.59], [10.57, 5.82, 10.074], [6.77, 3.935, 0.647], [1.31, 7.042, 8.071], [6.465, 4.737, 6.894], [8.925, 10.461, 7.555], [8.299, 9.79, 1.96], [7.196, 8.835, 9.111], [7.607, 6.915, 1.211], [8.312, 2.695, 4.922], [2.892, 4.236, 3.997], [6.936, 7.837, 6.569], [9.018, 5.509, 7.427], [6.717, 3.779, 3.175], [5.393, 1.307, 0.759], [0.315, 4.262, 4.13], [2.359, 0.941, 4.226], [7.187, 2.371, 7.188], [1.681, 1.081, 7.516], [8.452, 2.156, 2.054], [3.582, 7.482, 2.553], [4.997, 4.266, 9.064], [0.085, 3.121, 0.594], [2.093, 7.657, 0.218], [4.474, 2.054, 8.094], [1.163, 8.917, 3.212], [1.657, 2.949, 5.805], [8.435, 5.192, 4.858], [0.999, 6.671, 5.348], [6.936, 6.095, 9.478], [0.639, 4.789, 7.008], [1.173, 9.605, 9.294], [9.656, 7.817, 8.563], [10.406, 1.409, 9.019], [4.4, 8.469, 4.927], [5.124, 3.014, 5.359], [2.27, 2.354, 1.994], [0.34, 0.121, 1.248], [9.493, 7.877, 6.079], [8.589, 3.459, 9.377], [5.607, 8.799, 1.133], [9.208, 4.673, 2.172], [1.405, 5.566, 1.719], [6.748, 0.963, 3.553], [4.618, 6.761, 10.589]], "Ta": [[1.916, 4.935, 5.627], [10.667, 8.735, 4.704], [1.588, 2.537, 3.768], [4.971, 8.717, 2.951], [5.541, 8.45, 9.954], [0.645, 7.823, 9.663], [3.163, 6.199, 1.189], [3.692, 1.063, 1.634], [8.216, 4.057, 6.372], [8.546, 1.74, 8.514], [4.908, 4.251, 3.733], [5.123, 9.06, 6.496]], "Ti": [[0.971, 4.521, 0.007], [1.261, 9.317, 1.454], [6.507, 2.09, 2.197], [0.756, 2.704, 7.575], [8.812, 8.109, 1.753], [8.332, 8.75, 7.62], [10.575, 6.565, 7.028], [9.278, 3.381, 3.545], [5.738, 5.11, 10.441], [4.926, 3.56, 7.14]], "Zn": [[6.099, 6.391, 7.712], [9.545, 0.506, 2.389], [2.897, 0.024, 8.871], [0.195, 10.441, 7.751], [8.766, 5.476, 9.387], [0.862, 1.441, 10.64], [7.588, 10.004, 3.975], [6.51, 1.532, 5.435], [7.248, 6.789, 4.836], [7.363, 5.295, 2.103], [8.822, 3.332, 0.564], [2.429, 0.153, 5.902], [10.64, 5.844, 2.956], [5.534, 1.108, 9.478], [3.356, 3.12, 9.519]]}}, "run_times": ["melt and quench on the learned potential PET-MAD-S 1.6 (with VASP's single points, to correct its pressure), 6 runs (96 to 102 atoms): 6,078 to 10,229 s each on 4 vCPUs (AMD EPYC).", "r²SCAN+rVV10 relaxation in VASP, 6 runs (96 to 102 atoms): 1,129 to 1,823 s each on 16 vCPUs (AMD EPYC, Intel Xeon).", "r²SCAN response to a field in VASP, 4 runs (96 to 102 atoms): 1,426 to 2,111 s each on 16 vCPUs (AMD EPYC, Intel Xeon).", "r²SCAN+rVV10 force constants in VASP, 4 runs (96 to 102 atoms): 1,466 to 2,398 s each on 16 vCPUs (AMD EPYC).", "r²SCAN+rVV10 elastic constants in VASP, 6 runs (96 to 102 atoms): 2,146 to 3,879 s each on 16 vCPUs (AMD EPYC).", "HSE06 levels in VASP, 4 runs (96 to 102 atoms): 188 to 407 s each on 16 vCPUs (AMD EPYC, Intel Xeon).", "r²SCAN optical spectrum in VASP, 4 runs (96 to 102 atoms): 536 to 1,005 s each on 16 vCPUs (AMD EPYC)."]}